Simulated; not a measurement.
{"fragment": "(CH3)3CNH2", "formula": "C4H11N", "covered_by": "acac*, 4 in the cell, or 2.3 a nm²", "abbreviations": {"acac": "acetylacetonate, C5H7O2"}, "face": "Mo(110)", "about": "Part of a network of reactions for the thermal atomic layer deposition of Mo on itself. The slab was cut from the crystal at rev-vdW-DF2's lattice (a = 3.149 Å), and is 6.7 Å thick, with its lowest 50% of atoms held. In rev-vdW-DF2's tests of this slab with Cl, CO and an adatom, a finer k-mesh than the energies' moved an energy of adsorption by up to 0.03 eV (1.5%), a wider cell (where the site was the same) by 0.02 eV (0.8%), and more held layers by 0.02 eV (0.9%), where the percentages are of those energies' mean size. ", "method": "Plane-wave PAW DFT in our DFT code. rev-vdW-DF2 made the structures and vibrations, from starts that learned potentials proposed, and r²SCAN+rVV10, optB88-vdW and RPBE are single points on those structures. optB88-vdW is close kin to rev-vdW-DF2, so their agreement shows little. RPBE has no dispersion, so it binds large fragments too weakly, to the slab and to each other. A star marks what is adsorbed. Energies are electronic, with no zero-point energy unless they say so. PET-MAD ran with D3 dispersion. The slab is Mo100, with its lowest 50 atoms held, in a cell of 1.75 nm² by 25 Å, with a dipole correction. Its k-mesh is 2×2 shifted for structures and 3×3 for energies, which are extrapolated from a Gaussian smearing of 0.2 eV. Each energy had a search for lower electronic states. rev-vdW-DF2's also tested for a magnet, and the other methods have spin only where it found one. In a bond or a structure the slab's atoms are marked (s) and the layer's (l), and z is from the slab's highest atom under the layer alone. Atoms count as bonded within 1.22 times the sum of their covalent radii plus 0.1 Å, and hollows of different stacking aren't told apart. Wavenumbers are with the slab held still, so by the reduced mass the stretch of a bond to one of its atoms is too low, by up to about half where that atom is much the lighter. The layer is held still too, so the stretch of a heavy atom's bond to one of its light atoms can be several times too low. The layer's copies are spectators, and whatever the equation names is added to them. Every structure has that same count, which stay whole on the slab but are arranged anew, and its energy is taken against the layer alone, as its own search arranged it, which needn't be the lowest way. What is added can squeeze the spectators into the rest of a small cell, which can cost more than on a wide face at this coverage. Only a metal atom that is added, bare or in a complex, may bond to spectators, and not if one of its ligands is their like. Any other bond to one counts as another species, and so as another step. Whether such a layer would form, or last at a process's temperature, isn't tested here.", "the_layer_alone_in_rev-vdW-DF2": {"copies_by_their_bonds": {"C to 1 Mo (×2); C to 2 Mo; O to 2 Mo (×2)": 3, "C to 2 Mo (×3); O to 2 Mo; O to 3 Mo": 1}}, "known_errors": ["Against 9 binding energies of H, O and small molecules on Ru, Rh and Ir, derived from measurements, the mean absolute error was 0.33 eV (29% of the mean size) in rev-vdW-DF2, 0.49 (43%) in r²SCAN+rVV10, 0.33 (29%) in optB88-vdW and 0.29 (25%) in RPBE. In rev-vdW-DF2, all of them were too strong. RPBE's error is mostly that of NH₃ and two alkanes, which it binds too weakly or not at all. In rev-vdW-DF2, 7 differences between them of over 0.2 eV (0.61 on average) were 25% off, and 100% had the right sign. So rev-vdW-DF2 missed our pass mark (0.2 eV and 25%, with differences under 50% off and 85% right in sign). Trends between faces are barely tested. No measured case had a halogen, a precursor or a large ligand, or was on Mo or a compound.", "That check is of clean faces. Among spectators only two values were checked, water's binding among O on Ru and CO's barrier to burning among O on Rh (with 0.44 of a layer, against the measured 0.5), and the mean absolute error was 0.18 eV (20% of the mean size) in rev-vdW-DF2, 0.33 (37%) in r²SCAN+rVV10, 0.18 (21%) in optB88-vdW and 0.27 (30%) in RPBE. These are too few for a pass.", "A lower arrangement may exist. A fragment that is no step's reactant has seldom had such a start.", "Of 161 random states and tops on covered faces, a search twice as long from another seed found one lower by over 0.1 eV for 29 (18%), by 1.12 eV at most, and only a higher one for 25. It found one for 1 of the 2 that had none.", "In 14 random cases with no spin in the narrower cells, VASP's r²SCAN+rVV10 gave the saddles' heights over their two ends within 0.008 eV of this program's on average (1.0% of their mean size), and 0.04 eV at worst."], "search": "The learned potential PET-MAD relaxed 73 starts, and then 32 changes to the lowest. Some were set aside, as two spectators came within bonding distance (1 start). Another learned potential relaxed the lowest again. DFT relaxed 4 of the proposed structures.", "reaction": "(CH3)3CNH2(g) → (CH3)3CNH2*", "its_energy_eV": {"covered": {"rev-vdW-DF2": -0.91, "r²SCAN+rVV10": -1.06, "optB88-vdW": -1.0, "RPBE": 0.69, "range": "1.75 eV, 191% of their mean size (0.15 eV without RPBE)", "signs": "differ, but only by RPBE's"}, "clean": {"rev-vdW-DF2": -1.34, "r²SCAN+rVV10": -1.49, "optB88-vdW": -1.4, "RPBE": -0.36}}, "rise_from_the_clean_face_eV": {"rev-vdW-DF2": 0.43, "r²SCAN+rVV10": 0.42, "optB88-vdW": 0.4, "RPBE": 1.05, "range": "0.65 eV, 113% of their mean size (0.03 eV without RPBE)", "signs": "agree"}, "in_rev-vdW-DF2": {"bonded": "N to 1 Mo", "bonded_on_the_clean_face": "N to 1 Mo", "bonds_to_the_slab_Å": {"N14–Mo(s)": [2.31]}, "own_bonds_Å": {"C1–C5": 1.52, "C5–C6": 1.54, "C5–C10": 1.52, "C5–N14": 1.51}, "bader_charge_e": 0.04, "bader_charges_e": {"C1": 0.01, "C5": 0.33, "C6": 0.02, "C10": -0.02, "N14": -1.05}, "work_function_eV": {"the_layer_alone": 3.74, "with_it": 3.41}, "wavenumbers_cm-1": "59 83 95 125 163 188 239 284 307 340 364 417 430 505 616 738 864 910 920 940 992 1013 1110 1162 1175 1258 1322 1340 1350 1370 1414 1419 1427 1436 1453 1455 1570 2794 2877 2931 2962 2972 2996 3005 3008 3013 3143 3327", "to_the_nearest_spectators_Å": ["H16–O(l) 1.79", "H4–H(l) 2.04", "H15–O(l) 2.48"], "structure_Å": "C1 0.00 0.00 3.59; H2 0.65 -0.40 4.38; H3 0.57 0.04 2.64; H4 -0.28 1.03 3.87; C5 -1.24 -0.86 3.43; C6 -2.10 -0.80 4.71; H7 -3.00 -1.43 4.60; H8 -2.41 0.23 4.92; H9 -1.53 -1.17 5.57; C10 -0.87 -2.31 3.13; H11 -1.76 -2.94 2.97; H12 -0.28 -2.74 3.96; H13 -0.22 -2.36 2.23; N14 -2.07 -0.32 2.30; H15 -2.33 0.65 2.54; H16 -2.97 -0.84 2.32; Mo(s) -1.71 -0.24 0.01; O(l) -4.35 -1.71 1.56; H(l) 1.10 2.33 3.10; O(l) -4.00 2.25 1.64"}, "notes": ["Some of the clean face's values are from a cell of another width."], "run_times": ["a search for a fragment's layers with the learned potential PET-MAD (212 atoms): 4,289 s on 16 vCPUs (AMD EPYC).", "anneals by molecular dynamics, and relaxations with a learned potential, and not DFT (156 atoms): 136 s on one shared H100.", "relaxations with a learned potential, and not DFT, 2 runs (156 to 172 atoms): 3 s each on one shared H100.", "rev-vdW-DF2 relaxation of a slab in our DFT code, 8 runs (156 to 172 atoms): 498 to 1,246 s each on 16 vCPUs (AMD EPYC, Intel Xeon).", "a run of our DFT code that needed more memory, 3 runs (156 to 172 atoms): 304 to 872 s each on 16 vCPUs (AMD EPYC, Intel Xeon).", "rev-vdW-DF2 single point on a slab in our DFT code, with a search for lower electronic states, 3 runs (156 to 172 atoms): 303 to 485 s each on 32 vCPUs (AMD EPYC).", "a search for a fragment's poses with the learned potential PET-MAD (116 atoms): 726 s on 16 vCPUs (AMD EPYC).", "a search for a fragment's poses among spectators with the learned potential PET-MAD (172 atoms): 857 s on 16 vCPUs (Intel Xeon).", "r²SCAN+rVV10 single point on a slab in our DFT code, with a search for lower electronic states, 2 runs (156 to 172 atoms): 305 to 420 s each on 16 vCPUs (AMD EPYC).", "optB88-vdW single point on a slab in our DFT code, with a search for lower electronic states, 2 runs (156 to 172 atoms): 156 to 179 s each on 16 vCPUs (AMD EPYC).", "RPBE single point on a slab in our DFT code, with a search for lower electronic states, 2 runs (156 to 172 atoms): 90 to 149 s each on 16 vCPUs (AMD EPYC).", "rev-vdW-DF2 single point on a slab in our DFT code, with a search for lower electronic states (156 atoms): 78 s on 16 vCPUs (AMD EPYC).", "rev-vdW-DF2 force constants of an adsorbate by finite differences in our DFT code, 3 runs (172 atoms): 1,213 to 2,183 s each on 16 vCPUs (AMD EPYC)."]}